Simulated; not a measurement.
{"formula": "Rh3P2", "space_group": "P-4m2", "property": "phonon spectrum", "method": {"name": "harmonic phonons by finite displacements in r²SCAN", "program": "Our DFT code for the forces and phonopy 4.13 for the interpolation, with our own scripts for the force constants and sums", "known_error": "In our tests of r²SCAN, 11 of 136 crystals with a measured structure had an imaginary mode, and in 7 crystals whose lowest mode was at 20i to 73i cm⁻¹, VASP's lay within 9 cm⁻¹ of it."}, "notes": ["The force constants are from frozen waves at 12 distinct wavevectors, on a superlattice that is at least 12 Å across.", "The electrons are smeared by 0.15 eV, which weakens any anomaly that comes from the Fermi surface.", "The zone's boundary is listed only where a wave doubles the cell.", "In a metal an imaginary mode can depend on the functional: in our test on a compound without moments, one of about 70i cm⁻¹ in r²SCAN was a real 75 in PBEsol.", "The k-points can move a metal's low modes far: in our tests a denser mesh raised one by half in one metal, and made a large imaginary one real in another.", "The dispersion's lines are in the reciprocal axes of the conventional cell, and run from Γ up to the wave that doubles the primitive cell. A point with * is interpolated, which is least sure for the lowest branches, and can make a real mode imaginary.", "A negative frequency is an imaginary one."], "caution": "Some of these results are doubtful; see the notes after them.", "structure": {"cell": {"a": 3.344, "c": 6.207}, "sites": [["Rh", "1a", 0, 0, 0], ["Rh", "2g", 0, 0.5, 0.3683], ["P", "2g", 0, 0.5, 0.7442]], "relaxed_in": "r²SCAN", "starting_structure": "a calculated one from the Materials Project"}, "values": {"has_imaginary_modes": true, "most_imaginary_frequency_cm-1": -51, "most_imaginary_at": "M", "highest_frequency_cm-1": 413, "optical_frequencies_at_gamma_cm-1": [103, 103, 159, 159, 170, 170, 225, 234, 312, 312, 358, 413], "frequencies_at_zone_boundary_cm-1": {"M": [-51, 73, 125, 125, 137, 172, 177, 186, 186, 216, 229, 346, 358, 361, 361], "A": [-49, 75, 99, 99, 138, 145, 192, 206, 206, 217, 227, 344, 358, 358, 363], "Z": [48, 48, 100, 100, 146, 148, 148, 169, 169, 169, 241, 320, 320, 383, 397], "R": [63, 85, 112, 113, 115, 167, 184, 193, 206, 215, 306, 330, 358, 372, 407], "X": [73, 95, 103, 118, 150, 152, 176, 189, 200, 235, 309, 339, 352, 369, 393]}, "dispersion_cm-1": {"(ζ, 0, 0)": {"ζ = 0": [0, 0, 0, 103, 103, 159, 159, 170, 170, 225, 234, 312, 312, 358, 413], "ζ = 1/8*": [29, 36, 67, 106, 108, 164, 166, 173, 183, 226, 234, 317, 325, 357, 409], "ζ = 1/4": [60, 65, 103, 112, 117, 157, 173, 181, 207, 233, 252, 327, 349, 357, 399], "ζ = 3/8*": [70, 86, 113, 119, 128, 154, 176, 194, 198, 235, 293, 336, 354, 365, 394], "ζ = 1/2": [73, 95, 103, 118, 150, 152, 176, 189, 200, 235, 309, 339, 352, 369, 393]}, "(ζ, ζ, 0)": {"ζ = 0": [0, 0, 0, 103, 103, 159, 159, 170, 170, 225, 234, 312, 312, 358, 413], "ζ = 1/8*": [30, 49, 89, 105, 115, 163, 171, 181, 189, 230, 232, 329, 329, 357, 403], "ζ = 1/4": [46, 74, 120, 122, 138, 145, 172, 203, 214, 224, 241, 351, 352, 357, 378], "ζ = 3/8*": [11, 75, 122, 129, 150, 159, 169, 197, 198, 226, 232, 354, 355, 359, 365], "ζ = 1/2": [-51, 73, 125, 125, 137, 172, 177, 186, 186, 216, 229, 346, 358, 361, 361]}, "(0, 0, ζ)": {"ζ = 0": [0, 0, 0, 103, 103, 159, 159, 170, 170, 225, 234, 312, 312, 358, 413], "ζ = 1/8*": [17, 17, 45, 103, 103, 157, 157, 171, 171, 218, 237, 313, 313, 360, 412], "ζ = 1/4*": [32, 32, 87, 102, 102, 152, 152, 171, 171, 204, 240, 316, 316, 368, 408], "ζ = 3/8*": [43, 43, 101, 101, 124, 149, 149, 170, 170, 185, 241, 319, 319, 377, 402], "ζ = 1/2": [48, 48, 100, 100, 146, 148, 148, 169, 169, 169, 241, 320, 320, 383, 397]}}, "density_of_states": {"bin_width_cm-1": 25, "percent_of_modes": [0, 2, 7, 7, 10, 7, 11, 9, 12, 5, 2, 1, 2, 7, 12, 5, 1], "percent_imaginary": 0.6}, "mean_frequency_cm-1": null, "zero_point_energy_meV_per_atom": null, "vibrational_entropy_J_per_K_mol_atoms": null, "isochoric_heat_capacity_J_per_K_mol_atoms": null}, "ground_state": {"method": "r²SCAN", "program": "our DFT code", "energy_above_hull_meV_per_atom": 67, "magnetic_order": "none"}, "notes_on_the_results": {"notes": ["The imaginary modes weren't calculated again with more k-points, although too few can make one where the bands are steep.", "There are imaginary modes at 2 of the 12 wavevectors that were calculated. The lowest calculated mode is 51i cm⁻¹ at M. It has 90% of its kinetic energy on Rh, and moves the atoms mostly perpendicular to c. Rh moves furthest. So the crystal, as calculated, would distort at 0 K, unless zero-point motion prevents it. Heat can make such a structure stable, which harmonic phonons can't show.", "The sums over the modes don't count as values, since they need every mode to be real. With every imaginary mode, which is 0.6% of all, taken as a real one of the same size, the sums over the zone give a mean frequency of 208 cm⁻¹, a zero-point energy of 38.7 meV per atom, and at 298 K an entropy of 30.1 and a heat capacity of 22.6 J/(K·mol of atoms)."]}, "run_times": {"this_property": ["Our DFT code, r²SCAN single point (5 atoms, 1,536 k-points): 17 s on 4 vCPUs (AMD EPYC).", "Our DFT code, r²SCAN single point, 52 runs: from 12 s (5 atoms, 1,536 k-points) to 1.9 min (20 atoms, 384 k-points) on 16 vCPUs (AMD EPYC), summing to 36 min.", "phonopy, phonon spectrum and thermal properties from given force constants (5 atoms): 2 s on 4 vCPUs (AMD EPYC).", "phonopy, phonon density of states from given force constants (5 atoms): 1 s on 4 vCPUs (AMD EPYC).", "phonopy, phonon dispersion from given force constants (5 atoms): 1 s on 4 vCPUs (AMD EPYC).", "Together these used 9.7 vCPU-hours."]}}